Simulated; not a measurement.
{"formula": "Ir", "space_group": "Fm-3m", "property": "dilute substitutional solute", "of": {"solute": "Ru"}, "method": {"name": "r²SCAN supercell, relaxed in a fixed cell and corrected for its strain", "program": "dft", "known_error": "In pure non-magnetic metals, plain r²SCAN missed 22 measured heats of solution by 0.13 eV on average and up to 0.5, 32 changes of volume by 0.6 Å³ and up to 3.8, with transition metals' the worst, and 18 bindings with a vacancy by 0.07 eV and up to 0.2, and all three heats at saturation were 0.3 to 0.7 eV too high."}, "notes": ["One atom of Ru took the place of one of Ir in a supercell of 48 atoms that repeats every 9.4 Å, and the atoms were relaxed in the fixed cell.", "No site between the atoms was calculated. Each relaxation kept its starting symmetry, so a lower form with less would have been missed. Zero-point motion and the entropy of vibrations are left out.", "The values leave out spin–orbit coupling."], "caution": "The crystal's structure or ground state is in some doubt; see the notes after the results.", "values": {"replaces": "Ir", "heat_of_solution_from_its_element_eV": -0.19, "heat_of_solution_at_saturation_eV": 0.09, "change_of_volume_Å3_per_solute_atom": -0.7, "strongest_binding_with_a_neighbouring_vacancy_eV": -0.14}, "structure": {"cell": {"a": 3.844}, "sites": [["Ir", "4a", 0, 0, 0]], "relaxed_in": "r²SCAN", "starting_structure": "a measured one from the Crystallography Open Database"}, "ground_state": {"method": "r²SCAN", "program": "dft", "energy_above_hull_meV_per_atom": 0, "magnetic_order": "none"}, "notes_on_the_results": {"notes": ["Its heat of solution is −0.19 eV, counted from hcp Ru (space group P6_3/mmc), so dissolving it gives off heat. At saturation the heat is 0.09 eV, with a chemical potential, counted from the element at 0 K, of −0.27 eV for Ru, in equilibrium with solid RuIr₈ from Alexandria. That heat depends on how stable solid RuIr₈ really is, for which only a predicted structure was used. The higher that is, the less dissolves.", "Relaxing moves the nearest atoms: 12 Ir by 0.01 Å inwards on average. By the cell's stress and the host's bulk modulus, each atom of Ru would shrink the crystal by 0.7 Å³, or 5% of a mean atom's volume. The Ru has next to no moment.", "Its binding energy with a vacancy of Ir at 2.72 Å is −0.14 eV, so they repel. There the Ru hardly moves towards the empty site or away. That is counted from the solute and the vacancy in cells of their own, with every cell corrected for its strain.", "The remaining notes are on the crystal's structure and ground state.", "Learned potentials relaxed some other structures of this formula and put them higher, and DFT didn't calculate them, so one may still be lower."]}, "run_times": {"this_property": ["Choice of a supercell: 4 s on 16 vCPUs (AMD EPYC).", "r²SCAN single point, 3 runs (1 atom, 10,368 k-points): 27 to 28 s each on 4 vCPUs (AMD EPYC), summing to 82 s.", "r²SCAN single point, 7 runs: from 52 s (47 atoms, 3×3×3 k-mesh, spin-polarised) to 6.1 min (47 atoms, 6×6×6 k-mesh) on 16 vCPUs (AMD EPYC), summing to 19 min.", "r²SCAN relaxation in a fixed cell, 6 runs (3×3×3 k-mesh): from 30 s (48 atoms, 3 steps) to 70 s (47 atoms, 5 steps) on 16 vCPUs (AMD EPYC), summing to 4.4 min.", "Together these used 6.3 vCPU-hours.", "Its runs, timed or not, include those on the perfect crystal, but not any shared ones behind its elements' energies and its competing phases."]}}